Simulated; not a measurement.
{"series": "ZrO2 with 2 X on cation sites and 2 anion vacancies, in a cell of 32 formula units, as a (111) film at 0% strain", "what_changes": "the element X", "about": "These values are gathered from the members' own records, and the series may have further members that aren't given here. A pair of members is compared in the methods that have both. The methods disagree on it if two put it in opposite orders, each by more than any stated margin, and it's otherwise too close to tell if one is within that margin. Signs are counted likewise. A percentage is null where the mean size is within the margin. Agreement between methods doesn't show that they're right.", "quantities": [{"quantity": "the monoclinic (P2₁/c) phase's energy over that of the polar phase in the film's named orientation, in meV per formula unit"}, {"quantity": "the tetragonal (P4₂/nmc) phase's energy over that of the polar phase in the film's named orientation, in meV per formula unit"}, {"quantity": "the best-oriented polar phase's energy over that of the polar phase in the film's named orientation, in meV per formula unit"}, {"quantity": "the polar phase's gap, in eV", "methods_and_checks": ["DFT, from structures that the learned potential PET-MAD proposed. Each semilocal functional has its own relaxations, and any other method is a single point on those of r²SCAN+rVV10. A film is a bulk cell, strained from its own composition's stress-free polar phase. The gap counts a defect's level. The nearest checks against measurements follow. The HSE06 gap, against a film of Hf0.5Zr0.5O2: 6% too high on 1 value (mark 10%). This met our marks."], "agreement": {"margin": 0.03, "all methods": {"on_each_pair's_order": {"agree": 4, "disagree": 0, "too_close_to_tell": 2}}, "r²SCAN against r²SCAN+rVV10": {"on_each_pair's_order": {"agree": 4, "disagree": 0, "too_close_to_tell": 2}, "mean_difference": 0.0275, "mean_absolute_difference_as_percent_of_the_mean_size": 0.7}, "PBEsol against r²SCAN+rVV10": {"on_each_pair's_order": {"agree": 4, "disagree": 0, "too_close_to_tell": 2}, "mean_difference": -0.487, "mean_absolute_difference_as_percent_of_the_mean_size": 11.8}, "LDA against r²SCAN+rVV10": {"on_each_pair's_order": {"agree": 1, "disagree": 0}, "mean_difference": -0.505, "mean_absolute_difference_as_percent_of_the_mean_size": 12.5}}}, {"quantity": "the barrier to uniform reversal across the cation planes, in meV per formula unit"}, {"quantity": "the barrier on the lowest free path found, in meV per formula unit"}, {"quantity": "the polarisation that reverses across the cation planes, in μC/cm²", "methods_and_checks": ["DFT, from structures that the learned potential PET-MAD proposed. Each semilocal functional has its own relaxations, and any other method is a single point on those of r²SCAN+rVV10. A film is a bulk cell, strained from its own composition's stress-free polar phase. The nearest checks against measurements follow, for r²SCAN+rVV10. The polarisation by the tetragonal route, against spontaneous ones inferred from Y-doped HfO2 films: 12% off on 3 values (mark 20%). This met our marks. That polarisation, against √3 times the remanent one of (111) HfO2 films with Ce, Y or Zr: 2.1 times as large on 5 values (mark 20%); the changes are 46% off; 2 of 2 go the right way. This missed our marks. A remanent value counts only the part of a film that is polar and switches."]}]}